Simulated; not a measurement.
{"series": "F crossing amorphous Ta–N", "what_changes": "the share of N", "about": "These values are gathered from the members' own records, and the series may have further members that aren't given here. A pair of members is compared in the methods that have both. The methods disagree on it if two put it in opposite orders, each by more than any stated margin, and it's otherwise too close to tell if one is within that margin. Signs are counted likewise. A percentage is null where the mean size is within the margin. Agreement between methods doesn't show that they're right.", "quantities": [{"quantity": "the solution energy at a cell's lowest site, from the element's gas (or diamond, or α-boron), in eV", "methods_and_checks": ["Plane-wave PAW DFT in VASP 6.6.1, as means over periodic cells of 100 to 120 atoms that learned potentials quenched. The learned potential PET-MAD-S 1.6 mapped the guest's sites and hops. r²SCAN chose among them, and relaxed the lowest site and the highest saddle. PBEsol and RPBE are single points on those structures, scaled to their own volumes of the host, and may themselves prefer others. No value includes vibrations, and the search can miss a lower site or chain. Between the cells of one glass, the activation energy of diffusion has a standard deviation of about 15%. The solution energy's is 0.06 eV for H in alloys and 0.2 eV in nitrides and carbides (of a typical 0.4 eV), 0.2 to 0.3 eV for N, O and F (about 10%), 0.3 to 0.4 eV for B, C and Cl (35 to 50%), and 0.2, 0.45 and 0.7 eV for He, S and Ar (about 20%). Br's is 0.7 eV, as large as its typical value. A smaller difference between two hosts may be chance. This sort of case hasn't been checked against measurements. For H in metallic glasses, the same calculation mostly gave barriers that were too high, by 30 to 80%, and too low a D."], "members": [{"member": "amorphous Ta₄N", "note": "Its record lists doubts.", "r²SCAN": -3.34, "PBEsol": -2.98, "RPBE": -2.65}, {"member": "amorphous Ta₂N", "note": "Its record lists doubts.", "r²SCAN": -3.99, "PBEsol": -3.62, "RPBE": -3.35}, {"member": "amorphous TaN", "note": "The mean activation energies are over only 2 of the 3 cells. Its record lists doubts.", "r²SCAN": -4.2, "PBEsol": -3.8, "RPBE": -3.45}, {"member": "amorphous Ta₄N₅", "note": "Its record lists doubts.", "r²SCAN": -4.45, "PBEsol": -4.09, "RPBE": -3.64}], "agreement": {"margin": 0.05, "all methods": {"on_each_member's_sign": {"agree": 4, "disagree": 0}, "on_each_pair's_order": {"agree": 6, "disagree": 0}}, "PBEsol against r²SCAN": {"on_each_member's_sign": {"agree": 4, "disagree": 0}, "on_each_pair's_order": {"agree": 6, "disagree": 0}, "mean_difference": 0.373, "mean_absolute_difference_as_percent_of_the_mean_size": 9.3, "mean_absolute_difference_in_changes_between_members_as_percent_of_their_mean_size": 3.7}, "RPBE against r²SCAN": {"on_each_member's_sign": {"agree": 4, "disagree": 0}, "on_each_pair's_order": {"agree": 6, "disagree": 0}, "mean_difference": 0.723, "mean_absolute_difference_as_percent_of_the_mean_size": 18.1, "mean_absolute_difference_in_changes_between_members_as_percent_of_their_mean_size": 16.1}}}, {"quantity": "the activation energy of permeation: the highest saddle on the lowest endless chain, from the element's gas (or diamond, or α-boron), in eV", "methods_and_checks": ["Plane-wave PAW DFT in VASP 6.6.1, as means over periodic cells of 100 to 120 atoms that learned potentials quenched. The learned potential PET-MAD-S 1.6 mapped the guest's sites and hops. r²SCAN chose among them, and relaxed the lowest site and the highest saddle. PBEsol and RPBE are single points on those structures, scaled to their own volumes of the host, and may themselves prefer others. No value includes vibrations, and the search can miss a lower site or chain. Between the cells of one glass, the activation energy of diffusion has a standard deviation of about 15%. The solution energy's is 0.06 eV for H in alloys and 0.2 eV in nitrides and carbides (of a typical 0.4 eV), 0.2 to 0.3 eV for N, O and F (about 10%), 0.3 to 0.4 eV for B, C and Cl (35 to 50%), and 0.2, 0.45 and 0.7 eV for He, S and Ar (about 20%). Br's is 0.7 eV, as large as its typical value. A smaller difference between two hosts may be chance. This sort of case hasn't been checked against measurements. For H in metallic glasses, the same calculation mostly gave barriers that were too high, by 30 to 80%, and too low a D."], "members": [{"member": "amorphous Ta₄N", "note": "Its record lists doubts.", "r²SCAN": -1.18, "PBEsol": -0.93, "RPBE": -0.58}, {"member": "amorphous Ta₂N", "note": "Its record lists doubts.", "r²SCAN": -1.14, "PBEsol": -0.75, "RPBE": -0.54}, {"member": "amorphous TaN", "note": "The mean activation energies are over only 2 of the 3 cells. Its record lists doubts.", "r²SCAN": -1.04, "PBEsol": -0.8, "RPBE": -0.45}, {"member": "amorphous Ta₄N₅", "note": "Its record lists doubts.", "r²SCAN": -1.36, "PBEsol": -1.12, "RPBE": -0.83}], "agreement": {"margin": 0.05, "all methods": {"on_each_member's_sign": {"agree": 4, "disagree": 0}, "on_each_pair's_order": {"agree": 4, "disagree": 0, "too_close_to_tell": 2}}, "PBEsol against r²SCAN": {"on_each_member's_sign": {"agree": 4, "disagree": 0}, "on_each_pair's_order": {"agree": 4, "disagree": 0, "too_close_to_tell": 2}, "mean_difference": 0.28, "mean_absolute_difference_as_percent_of_the_mean_size": 23.7, "mean_absolute_difference_in_changes_between_members_as_percent_of_their_mean_size": 46.0}, "RPBE against r²SCAN": {"on_each_member's_sign": {"agree": 4, "disagree": 0}, "on_each_pair's_order": {"agree": 5, "disagree": 0, "too_close_to_tell": 1}, "mean_difference": 0.58, "mean_absolute_difference_as_percent_of_the_mean_size": 49.2, "mean_absolute_difference_in_changes_between_members_as_percent_of_their_mean_size": 22.0}}}, {"quantity": "the activation energy of diffusion: the highest saddle on the lowest endless chain, over the lowest site, in eV", "methods_and_checks": ["Plane-wave PAW DFT in VASP 6.6.1, as means over periodic cells of 100 to 120 atoms that learned potentials quenched. The learned potential PET-MAD-S 1.6 mapped the guest's sites and hops. r²SCAN chose among them, and relaxed the lowest site and the highest saddle. PBEsol and RPBE are single points on those structures, scaled to their own volumes of the host, and may themselves prefer others. No value includes vibrations, and the search can miss a lower site or chain. Between the cells of one glass, the activation energy of diffusion has a standard deviation of about 15%. The solution energy's is 0.06 eV for H in alloys and 0.2 eV in nitrides and carbides (of a typical 0.4 eV), 0.2 to 0.3 eV for N, O and F (about 10%), 0.3 to 0.4 eV for B, C and Cl (35 to 50%), and 0.2, 0.45 and 0.7 eV for He, S and Ar (about 20%). Br's is 0.7 eV, as large as its typical value. A smaller difference between two hosts may be chance. This sort of case hasn't been checked against measurements. For H in metallic glasses, the same calculation mostly gave barriers that were too high, by 30 to 80%, and too low a D."], "members": [{"member": "amorphous Ta₄N", "note": "Its record lists doubts.", "r²SCAN": 2.16, "PBEsol": 2.05, "RPBE": 2.07}, {"member": "amorphous Ta₂N", "note": "Its record lists doubts.", "r²SCAN": 2.85, "PBEsol": 2.88, "RPBE": 2.81}, {"member": "amorphous TaN", "note": "The mean activation energies are over only 2 of the 3 cells. Its record lists doubts.", "r²SCAN": 3.09, "PBEsol": 2.89, "RPBE": 2.92}, {"member": "amorphous Ta₄N₅", "note": "Its record lists doubts.", "r²SCAN": 3.09, "PBEsol": 2.97, "RPBE": 2.82}], "agreement": {"margin": 0.05, "all methods": {"on_each_member's_sign": {"agree": 4, "disagree": 0}, "on_each_pair's_order": {"agree": 3, "disagree": 1, "too_close_to_tell": 2}}, "PBEsol against r²SCAN": {"on_each_member's_sign": {"agree": 4, "disagree": 0}, "on_each_pair's_order": {"agree": 4, "disagree": 0, "too_close_to_tell": 2}, "mean_difference": -0.1, "mean_absolute_difference_as_percent_of_the_mean_size": 4.1, "mean_absolute_difference_in_changes_between_members_as_percent_of_their_mean_size": 23.1}, "RPBE against r²SCAN": {"on_each_member's_sign": {"agree": 4, "disagree": 0}, "on_each_pair's_order": {"agree": 4, "disagree": 0, "too_close_to_tell": 2}, "mean_difference": -0.143, "mean_absolute_difference_as_percent_of_the_mean_size": 5.1, "mean_absolute_difference_in_changes_between_members_as_percent_of_their_mean_size": 25.4}}}]}